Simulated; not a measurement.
{"formula": "PbCu6O2(SeO3)2Cl5", "space_group": "C2/m", "property": "orbital make-up of the electronic states", "method": {"name": "r²SCAN+U+rVV10 (U = 3 eV on Cu), with Löwdin's projections of the states", "program": "our DFT code", "known_error": "In our tests on eleven compounds of Cr to Ni, VASP's U, which acts on other orbitals than our DFT code's, gave the d states 1 to 9 points more of the valence edge, in one made the lowest empty state another band's, and moved the d states' centre up by up to 0.4 eV and the anion's p down by up to 0.6 in the five where those were compared, while another choice of orbitals often changes a share by 10 to 60% of itself."}, "notes": ["Our DFT code projects the states on free atoms' orbitals, made orthogonal by Löwdin's method, and our own script averages over energy, so counts and shares are approximate.", "A shell's centre is the mean energy of the middle 80% of its filled states, over all its element's atoms, and its marks are the means around their 10% and 90% points. Its count includes its share of the bonds, so a formally empty shell has one too.", "What a shell has below the lowest energy that is counted, as in the 2s bands of N, O and F, is left out, so its count can be short.", "Energies are from the valence-band top, and states are counted down to −12 eV, or −17 for Pb 6s. A shell may have gaps between its marks, so its centre is a mean and needn't be a level. Weight in a distant band can pull a mark far out, and the centre too.", "The U lowers the filled states of the shell that it acts on and raises the empty ones, so these figures depend on its size.", "The shares of the highest filled and the lowest empty state are means over any states that are degenerate with them. Those within 0.3 eV can differ, since a flatter band nearby can outweigh that state.", "The rest of the states lies in shells that aren't named, such as most elements' outer s, or in no orbital, as between the atoms. Most metals' empty p shells aren't projected on, so their neighbours' counts and shares take in part of that weight.", "These states are calculated without spin–orbit coupling, which would split Pb 6p and Se 4p.", "The remaining notes are on the crystal's structure and ground state.", "In our tests on ten oxides and oxychlorides of divalent Cu, the gap in r²SCAN with a U missed measured ones by 0.4 eV on average, and was from 1.0 too narrow to 0.4 too wide.", "r²SCAN+U+rVV10 can choose the wrong magnetic order, or give one to a crystal that really has none.", "Where Cu is beyond divalent, the gap and the moments can be false: r²SCAN with a U gave both to LaCuO₃, whose films are paramagnetic metals (Wang et al., arXiv:2504.07369, 2025)."], "caution": "The crystal's structure or ground state is in some doubt; see the notes after the results.", "structure": {"cell": {"a": 18.312, "b": 6.056, "c": 15.375, "beta": 119.27}, "sites": [["Pb", "4i", 0.207, 0, 0.3611], ["Cu", "2a", 0, 0, 0], ["Cu", "2d", 0, 0.5, 0.5], ["Cu", "4i", 0.0683, 0, 0.4655], ["Cu", "4i", 0.3482, 0, 0.1636], ["Cu", "4i", 0.4389, 0, 0.0444], ["Cu", "8j", 0.0134, 0.2458, 0.2565], ["Se", "4i", 0.1305, 0, 0.7091], ["Se", "4i", 0.3556, 0, 0.7996], ["Cl", "4i", 0.0632, 0, 0.917], ["Cl", "4i", 0.2124, 0, 0.5598], ["Cl", "4i", 0.2339, 0, 0.1806], ["Cl", "4i", 0.3001, 0, 0.9912], ["Cl", "4i", 0.4138, 0, 0.5543], ["O", "4i", 0.0546, 0, 0.5841], ["O", "4i", 0.0692, 0, 0.3425], ["O", "4i", 0.4395, 0, 0.918], ["O", "4i", 0.4588, 0, 0.1772], ["O", "8j", 0.0951, 0.2199, 0.7454], ["O", "8j", 0.1179, 0.2836, 0.2503]], "relaxed_in": "r²SCAN+U+rVV10 (U = 3 eV on Cu)", "starting_structure": "a measured one from the Crystallography Open Database"}, "values": {"filled_shells": {"Pb 6s": {"electrons_per_atom": 1.9, "centre_eV": -6.07, "lower_mark_eV": -8.1, "upper_mark_eV": -1.2}, "Pb 6p": {"electrons_per_atom": 0.9, "centre_eV": -3.43, "lower_mark_eV": -6.0, "upper_mark_eV": -1.3}, "Cu 3d": {"electrons_per_atom": 9.3, "centre_eV": -3.29, "lower_mark_eV": -5.4, "upper_mark_eV": -0.9}, "Se 4p": {"electrons_per_atom": 2.1, "centre_eV": -5.77, "lower_mark_eV": -7.8, "upper_mark_eV": -2.2}, "Cl 3p": {"electrons_per_atom": 5.6, "centre_eV": -2.36, "lower_mark_eV": -4.4, "upper_mark_eV": -0.7}, "O 2p": {"electrons_per_atom": 4.9, "centre_eV": -3.79, "lower_mark_eV": -7.2, "upper_mark_eV": -1.3}}, "shares_within_0.3_eV_of_the_valence_band_top_percent": {"Cu 3d": 54, "Cl 3p": 34, "O 2p": 5, "the rest": 7}, "shares_within_0.3_eV_of_the_conduction_band_bottom_percent": {"Cu 3d": 62, "O 2p": 19, "Cl 3p": 10, "Se 4p": 1, "Pb 6p": 1, "the rest": 6}, "shares_of_the_highest_filled_state_percent": {"Cu 3d": 50, "Cl 3p": 44, "O 2p": 5, "the rest": 1}, "shares_of_the_lowest_empty_state_percent": {"Cu 3d": 64, "O 2p": 15, "Cl 3p": 11, "Se 4p": 2, "Pb 6p": 1, "the rest": 7}}, "ground_state": {"method": "r²SCAN+U+rVV10", "program": "our DFT code", "energy_above_hull_meV_per_atom": 13, "magnetic_order": "antiferromagnetic"}, "notes_on_the_results": {"notes": ["The remaining notes are on the crystal's structure and ground state.", "The electrons with a U may settle in several states, and this is the lowest that a search found in this cell."]}, "run_times": {"this_property": ["Our DFT code, r²SCAN+U+rVV10 single point with density of states (44 atoms, 5×5×5 k-mesh, 10×10×10 k-mesh for the density of states, spin-polarised): 45 min on 16 vCPUs (AMD EPYC)."]}}